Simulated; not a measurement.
{"formula": "KPbPu2Cl8", "space_group": "Pmmm", "property": "magnetic ground state among collinear orders", "method": {"name": "r²SCAN+rVV10", "program": "dft", "known_error": "On compounds of Ce, Yb and the actinides in our tests, it told rightly whether a magnet has a net moment or is an antiferromagnet in 29 of 41, and gave moments to 30 of 43 that have no magnetic order."}, "notes": ["The moments are spins alone, and a site's is that within a sphere whose radius is about 0.4 of its atom's shortest bond.", "The values with spin–orbit coupling rest on a further run, with no atom moved and the spins started along c. All the others leave it out. A small change in an actinide's spin doesn't show that the coupling matters little.", "The polarisation is averaged over about 0.1 eV.", "A partly filled 5f shell has several states in r²SCAN, and a calculation can end in one that is up to 0.1 eV per atom above the lowest, with another gap and another ranking of the magnetic orders. In our tests, r²SCAN's volumes for metals with moments on plutonium ran from 6% too small to 10% too large.", "The moments on plutonium are the spins alone, without the orbital moment, which opposes the spin and is usually as large or larger. The real moments on plutonium, and their order, may be quite different, and in many such metals they vanish. With five 5f electrons plutonium's real moment is about 1 μB at most, and with six it is zero, so a larger spin here doesn't mean a larger real moment.", "Without a U, r²SCAN+rVV10 can turn an insulating oxide or halide with moments into a metal.", "r²SCAN+rVV10 can give a metal moments that are too large, or that the real one lacks, and can choose the wrong order."], "caution": "Some of these results are doubtful; see the notes after them.", "structure": {"cell": {"a": 4.892, "b": 7.007, "c": 9.598}, "sites": [["K", "1a", 0, 0, 0], ["Pb", "1c", 0, 0, 0.5], ["Pu", "2t", 0.5, 0.5, 0.2442], ["Cl", "2o", 0.5, 0.2665, 0], ["Cl", "2p", 0.5, 0.2562, 0.5], ["Cl", "4u", 0, 0.2648, 0.2583]], "relaxed_in": "r²SCAN+rVV10", "starting_structure": "a calculated one from the Alexandria database"}, "values": {"magnetic_order": "ferromagnetic", "kind_of_order_is_decided_in_this_method": false, "net_moment_μB_per_formula_unit": 11.0, "magnetisation_T": 0.39, "site_moments_μB": {"Pu": 5.17}, "spin_polarisation_at_fermi_level_percent": 100, "whole_band_gap_of_the_insulating_spin_eV": 4.68, "with_spin_orbit": {"sizes_of_spin_moments_μB": {"Pu": 4.99}, "net_spin_moment_μB_per_formula_unit": 10.7}, "without_it_on_the_same_k_points": {"sizes_of_spin_moments_μB": {"Pu": 5.17}, "net_spin_moment_μB_per_formula_unit": 11.0}, "list_of_orders": [{"order": "parallel spins", "energy_meV_per_magnetic_atom": 0}, {"order": "spins opposed in none of the Pu–Pu pairs at 4.69 Å, none at 4.89 Å, none at 4.91 Å and all at 7.01 Å", "energy_meV_per_magnetic_atom": 0.2}, {"order": "spins opposed in none of the Pu–Pu pairs at 4.69 Å, all at 4.89 Å, none at 4.91 Å and none at 7.01 Å", "energy_meV_per_magnetic_atom": 1.9}, {"order": "spins opposed in none of the Pu–Pu pairs at 4.69 Å, all at 4.89 Å, none at 4.91 Å and all at 7.01 Å", "energy_meV_per_magnetic_atom": 1.9}, {"order": "spins opposed in all of the Pu–Pu pairs at 4.69 Å, none at 4.89 Å, none at 4.91 Å and none at 7.01 Å", "energy_meV_per_magnetic_atom": 9.5}]}, "ground_state": {"method": "r²SCAN+rVV10", "program": "dft", "energy_above_hull_meV_per_atom": 62}, "notes_on_the_results": {"notes": ["By their coarse meshes of k-points, the list's energies can be several meV off.", "The crystal's relaxation moved far from the starting structure.", "The crystal's relaxation began in space group P2/m with 12 atoms in the primitive cell, and ended within 0.03 Å of the higher symmetry of space group Pmmm.", "The magnetic order is undecided, since the lowest states are too close to rank with confidence. One of them has opposed spins and no net moment, and the values are for another.", "This is the lowest state found from 21 collinear starts. The list's distances and energies, per Pu, are from rougher runs with fewer k-points, on the structure relaxed from parallel spins. With the two compared states relaxed and with the full k-points, the best other state lies 0.2 meV per Pu higher. The list leaves out further states, from +6.5 up.", "The ground state's Fermi level lies about 0.1 eV below a gap of about 0.3 eV, with 1 hole between them for every 12 atoms. It is a half-metal, with its gap in the minority spin. DFT can miss strong correlation in the 5f bands of plutonium, so the real states at the Fermi level may be quite different."]}}